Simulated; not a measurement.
{"formula": "Hf7TiO16", "space_group": "P1", "property": "surface energy and band edges", "of": {"face": "(0 1 0)", "terminations": ["half a plane of O, with O at 0.72 Å and O at 0.82 Å beneath it as cut", "half a plane of O, with O at 0.28 Å and 2 O at 0.51 Å beneath it as cut"]}, "method": {"name": "r²SCAN on a slab, with HSE06 for the band edges that are marked so", "program": "dft", "known_error": "We haven't tested such a face's values against measurement."}, "notes": ["The cut leaves half of one plane on each side, and a face that ends in a whole plane can have very different values.", "The cut breaks 13.5 Hf–O (2.05 to 2.33 Å) and 3.4 Ti–O (1.98 to 2.03 Å) bonds per nm², for the two new faces together.", "The slab's two sides differ, so its energy and stress are their means, and any pair of numbers is in the order of the terminations.", "The slab is bare and stoichiometric. A learned potential (PET-OMat) chose its cut and starting positions, from which r²SCAN relaxed it, with its middle held. A reconstruction may have been missed.", "The values leave out spin–orbit coupling.", "The remaining notes are on the crystal's structure and ground state.", "In a wide-gap oxide of Ti, V, Nb, Ta, Mo or W, the gap in r²SCAN is typically 0 to 15% below the measured edge of absorption, by our tests."], "caution": "Some of these results are doubtful; see the notes after them.", "values": {"mean_surface_energy_J_per_m2": 1.36, "ionisation_energy_eV": null, "electron_affinity_eV": null, "mean_tensile_surface_stress_averaged_over_directions_N_per_m": 4.0, "outer_atoms_move_out_from_slab_middle_A": [{"O": -0.45}, {"O": -0.11}]}, "structure": {"cell": {"a": 7.06, "b": 7.124, "c": 7.235, "alpha": 118.87, "beta": 119.17, "gamma": 90.49}, "sites": [["Hf", "1a", 0, 0, 0], ["Hf", "1a", 0.0075, 0.5163, 0.0634], ["Hf", "1a", 0.0269, 0.5351, 0.5632], ["Hf", "1a", 0.4781, 0.4805, 0.4979], ["Hf", "1a", 0.4913, 0.5043, 0.9958], ["Hf", "1a", 0.5164, 0.0303, 0.5565], ["Hf", "1a", 0.9709, 0.9864, 0.4948], ["Ti", "1a", 0.5167, 0.0335, 0.071], ["O", "1a", 0.0901, 0.3517, 0.2545], ["O", "1a", 0.1578, 0.5201, 0.8902], ["O", "1a", 0.1704, 0.915, 0.8098], ["O", "1a", 0.2937, 0.1664, 0.6597], ["O", "1a", 0.3516, 0.706, 0.3921], ["O", "1a", 0.3646, 0.1249, 0.3001], ["O", "1a", 0.3793, 0.6273, 0.7487], ["O", "1a", 0.4819, 0.3355, 0.1593], ["O", "1a", 0.5891, 0.8594, 0.2433], ["O", "1a", 0.6491, 0.0246, 0.9026], ["O", "1a", 0.6568, 0.4096, 0.7998], ["O", "1a", 0.8001, 0.6686, 0.6678], ["O", "1a", 0.8363, 0.2129, 0.3938], ["O", "1a", 0.8638, 0.6293, 0.3029], ["O", "1a", 0.8755, 0.1294, 0.7555], ["O", "1a", 0.9851, 0.8443, 0.1669]], "relaxed_in": "r²SCAN", "starting_structure": "an ordered model of a disordered alloy, made by putting other elements into a structure from the Materials Project or the Crystallography Open Database and relaxing it with the learned potential PET-OMat", "slab": {"atoms": 144, "thickness_A": 17.7, "surface_cell": {"a": 7.23, "b": 12.33, "gamma": 88.4}}}, "ground_state": {"method": "r²SCAN", "program": "dft", "energy_above_hull_meV_per_atom": 38, "magnetic_order": "none"}, "notes_on_the_results": {"notes": ["Once relaxed, the slab seems to have an electric field inside, which tilts its levels from one face to the other. So its levels are unreliable, and aren't given as values.", "Relaxing forms new Hf–O bonds of 2.03 Å in place of severed ones.", "It moves O atoms by up to 1.0 Å, so the values are of a face that has rearranged, and may no longer end as it was cut.", "The slab has a gap of at most 1.1 eV, because its faces have states of their own or charge passes between them. Moments or a larger reconstruction could widen the gap and lower the energy.", "Another cut of this face, which the learned potential puts about as low or lower, wasn't calculated to the end or failed a check."]}, "run_times": {"this_property": ["The learned potential PET-OMat, first guess at the structure, which DFT may not use (24 atoms): 14 s on 4 vCPUs (AMD EPYC).", "The learned potential PET-OMat, screening and relaxations of candidate slabs, 5 runs (at most 128 atoms): from 2.8 min to 6.6 min (both of those: 1 face) on 16 vCPUs, summing to 25 min.", "r²SCAN single point, 33 runs: from 23 s (96 atoms, 2 k-points, cell with vacuum) to 21 min (144 atoms, 40 k-points, cell with vacuum) on 16 vCPUs, summing to 2.6 h.", "r²SCAN single point, 7 runs: from 28 s (24 atoms, 45 k-points) to 4.4 min (96 atoms, 6 k-points, cell with vacuum) on 4 vCPUs, summing to 8.7 min.", "r²SCAN relaxation in a fixed cell (96 atoms, 6 k-points, cell with vacuum, 7 steps): 7 s on one H100 GPU.", "r²SCAN relaxation in a fixed cell (144 atoms, 6 k-points, cell with vacuum, 8 steps): 6.7 min on 16 vCPUs (Intel Xeon).", "r²SCAN single point with band energies (144 atoms, 6 k-points, bands at 17 k-points, cell with vacuum): 5.6 min on 16 vCPUs (AMD EPYC).", "r²SCAN single point with band energies (24 atoms, 3×3×3 k-mesh, bands at 1 k-point): 28 s on 4 vCPUs (AMD EPYC).", "HSE06 single point with band energies (24 atoms, 3×3×3 k-mesh, bands at 2 k-points): 59 s on 16 vCPUs (AMD EPYC).", "HSE06 single point (96 atoms, 2 k-points, cell with vacuum): 62 min on 16 vCPUs (AMD EPYC).", "Together these used 68 vCPU-hours and 7 s of an H100.", "These runs were for 12 cuts of its faces together."]}}